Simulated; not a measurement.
{"formula": "HfCuAg", "space_group": "P4/nmm", "property": "optical response and colour of a metal", "method": {"name": "r²SCAN", "program": "dft", "known_error": "In our tests on 21 metals, its reflectance near 633 nm missed the measured one by 4 percentage points in the median, but by 19 to 28 in copper, TiN and AuAl₂, and in an earlier test by 38 in VN."}, "notes": ["The spectrum is that of independent particles, without local fields or spin–orbit coupling. The free electrons' damping isn't calculated, but taken as 0.1 eV. The transitions between bands are smeared by 0.1 eV, and their lifetimes, which would smooth peaks and dips, are left out.", "A reflectance is a flat surface's at normal incidence, and the colour is that of its mirror reflection in daylight. They and ε are means over polarisations. The film is free-standing and has that mean ε, and the sunlight is AM1.5G. The sphere is far smaller than the wavelength, and a value for a range is a mean over photon energy.", "r²SCAN puts the filled d bands of Cu and Ag too high, so any transitions from them begin too low, in a true metal by some tenths of an eV. These are the figures of the magnetic order that is given, and can change much with that order. The plasma energy and colour can be far off if the moments are false.", "The lowest plasmon is taken as the first energy at which ε₁ rises through zero with an ε₂ under 2, or under 5 if that zero is sharp. The strongest peak of energy loss can lie far higher. Over 8 eV ε₁ often grazes zero, so the plasmon can be many eV wide, and another zero could have counted. Its energy hasn't been tested against measurement."], "caution": "The crystal's structure or ground state is in some doubt; see the notes after the results.", "values": {"unscreened_plasma_energy_of_free_electrons_eV": 3.6, "least_unscreened_plasma_energy_over_polarisations_eV": 2.94, "polarisation_of_plasmon_and_onset": "across c", "lowest_plasmon_eV": 11.56, "interband_onset_eV": null, "reflectance_percent": {"450 nm": 48, "550 nm": 53, "633 nm": 52, "650 nm": 52}, "permittivity_at_633_nm": {"ε1": 4.8, "ε2": 23}, "interband_ε2": {"0.5 eV": 20, "0.75 eV": 28, "1 eV": 29, "1.25 eV": 22, "1.5 eV": 23, "2 eV": 23, "3 eV": 11, "5 eV": 11}, "colour_CIELAB": {"L*": 78, "a*": -2, "b*": 4, "C*": 5}, "sunlight_absorbed_by_an_opaque_piece_percent": 47, "daylight_through_a_10_nm_film_percent": 21, "width_of_hyperbolic_range_eV": 0.0, "absorption_of_a_small_sphere_in_water_um2_per_um3": {"400 to 700 nm": 15, "700 to 1350 nm": 5.2}, "mean_interband_ε2_from_800_to_2500_nm": 25}, "structure": {"origin_choice": 2, "cell": {"a": 3.387, "c": 8.731}, "sites": [["Hf", "2c", 0.25, 0.25, 0.2318], ["Cu", "2c", 0.25, 0.25, 0.9286], ["Ag", "2c", 0.25, 0.25, 0.5836]], "relaxed_in": "r²SCAN", "starting_structure": "a calculated one from the Open Quantum Materials Database"}, "ground_state": {"method": "r²SCAN", "program": "dft", "energy_above_hull_meV_per_atom": 101, "magnetic_order": "ferromagnetic", "kind_of_order_is_decided_in_this_method": false}, "notes_on_the_results": {"notes": ["The free electrons' plasma energy is 3.60 eV (3.9 across c and 2.9 along c). The plasmon is given for light polarised across c, where the crystal conducts best. That polarisation's ε₁ first rises through zero at 0.79 eV, but with an ε₂ of 27 that is too damped to count as a plasmon. The lowest zero that is sharp, or has little loss, is the plasmon at 11.56 eV.", "Up to 8 eV, the mean ε₂ of the transitions between bands has a local peak of 31 at 0.9 eV. For light polarised across c, the ε₂ of the transitions between bands is already over 1 at 0.3 eV, the lowest energy that is looked at, so no onset is given. A clear window, in which it stays under 1 just above the plasmon, is looked for only where the plasmon lies under 5 eV.", "At 633 nm, depending on the polarisation, it reflects 49% across c and 58% along c, a contrast of 8 points by the unrounded values.", "The absorption of a small sphere of it in water has no strong, clear peak between 0.5 and 5 eV, but rises to 47 μm² per μm³ by 5 eV. The sphere's plasmon needs ε₁ near −3.5 and a small ε₂.", "From 2.19 eV to 3.71 eV, ε₁ is negative for one polarisation and positive for another, and that is the widest of several such stretches. But to count as hyperbolic it has to be larger in size than ε₂ in both, and no such range is 0.05 eV wide. Within that stretch it comes nearest at 2.92 eV, where ε is 4.3 + 11i across c and −6.8 + 9.7i along c.", "The remaining notes are on the crystal's structure and ground state.", "The magnetic order is undecided, since the lowest states are too close to rank with confidence. DFT often gives a metal weak moments that the real one lacks, so this one's may not be real."]}, "run_times": {"this_property": ["r²SCAN single point with independent-particle optics (6 atoms, 968 k-points, 484-point k-mesh for the optics, 107 bands, k·p interpolation between the k-points, spin-polarised): 2.1 min on 4 vCPUs (Intel Xeon)."]}}